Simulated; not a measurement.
{"formula": "SrYAuSi3", "space_group": "Fmmm", "property": "plasma frequency and Fermi velocity", "method": {"name": "r²SCAN", "program": "The DFT code and BoltzTraP2 26.3.1", "known_error": "In our tests on 28 metals, its plasma frequencies missed the measured ones by 13% in the median and were mostly too high, most of all in the magnets Fe and FeSn, at 1.7 and 2.6 times the measured."}, "notes": ["BoltzTraP2 interpolated the bands from 381 irreducible k-points. The sums over the Fermi surface are at 300 K, without spin–orbit coupling. The plasma frequency is Drude's, unscreened. All electrons are taken to have one mean free path λ, which isn't calculated. Correlations that make electrons heavier are left out."], "structure": {"cell": {"a": 8.254, "b": 8.782, "c": 14.291}, "sites": [["Sr", "8h", 0, 0.2493, 0], ["Y", "8f", 0.25, 0.25, 0.25], ["Au", "8i", 0, 0, 0.3311], ["Si", "8i", 0, 0, 0.1651], ["Si", "16n", 0.2464, 0, 0.0843]], "relaxed_in": "r²SCAN", "starting_structure": "a calculated one from the Open Quantum Materials Database"}, "values": {"plasma_frequency_eV": 3.22, "rms_fermi_velocity_1e5_m_per_s": 4.95, "resistivity_times_mean_free_path_1e-16_ohm_m2": 24.2, "lowest_plasma_frequency_eV": 2.89, "highest_plasma_frequency_eV": 3.58, "resistivity_times_mean_free_path_along_best_axis_1e-16_ohm_m2": 20.5, "resistivity_times_mean_free_path_along_worst_axis_1e-16_ohm_m2": 29.6}, "ground_state": {"method": "r²SCAN", "program": "dft", "energy_above_hull_meV_per_atom": 50, "magnetic_order": "none"}, "notes_on_the_results": {"notes": ["The plasma frequency is 3.58 eV along a, 3.16 along c and 2.89 along b, with a root mean square of 3.22. On their own k-mesh, these sums have 0.35 states per eV and atom at the Fermi level.", "The resistivity times λ is 20.5 × 10⁻¹⁶ Ω m² along a, 24.1 along c and 29.6 along b, with a harmonic mean of 24.2."]}, "run_times": {"this_property": ["r²SCAN single point with band energies, 5 runs (12 atoms, 192 k-points): from 6 s (bands at 62 k-points) to 38 s (bands at 381 k-points) on 16 vCPUs, summing to 1.7 min.", "BoltzTraP2, band interpolation and Boltzmann transport, 3 runs (12 atoms, 4 bands): from 3 s (62 irreducible k-points) to 3 s (381 irreducible k-points) on 4 vCPUs (AMD EPYC), summing to 9 s.", "Together these used 28 vCPU-minutes."]}}